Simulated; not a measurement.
{"formula": "Hf2TlC", "space_group": "P6_3/mmc", "property": "relaxed structure and formation energy", "method": {"name": "r²SCAN", "program": "our DFT code", "known_error": "On alloys and other crystals with few anions or none in our tests, it missed measured formation enthalpies by 0.05 eV per atom and volumes by 1.5% on average. Its competing phases and elements may have used any of our builds. Put on one zero, their energies agreed within 0.13 meV per atom in nine of ten, but about one magnetic run in fifty ended in another state."}, "notes": ["A learned potential took the relaxation's first steps, and DFT finished it. No distortion of lower symmetry was looked for, except any that an order of spins or orbitals brings, so the crystal may be unstable against one.", "The values with spin–orbit coupling rest on a further run, with no atom moved. All the others leave it out. In our tests on six compounds, our DFT code and VASP differed by 0.01 eV per atom on average in the coupling's effect on the formation energy.", "The hull is built from a list of measured and predicted phases of these elements, in the same method. Most of those were relaxed by a learned potential and then loosely by DFT, which in a few left the potential's cell as it was.", "In our tests the cohesive energies of 22 transition metals missed by 0.4 eV per atom on average, and a compound carries its elements' errors in proportion.", "Without spin–orbit coupling, which lowers free atoms of Tl, Pb, Bi and Po, the cohesive energy is too high.", "The states at the Fermi level are averaged over about 0.1 eV.", "Our list of phases has no other structure of this formula, so none was compared."], "values": {"formation_energy_eV_per_atom": -0.723, "energy_above_hull_meV_per_atom": 0, "cohesive_energy_eV_per_atom": 6.33, "band_gap_eV": 0.0, "states_at_fermi_level_per_eV_per_atom": 0.23, "unenhanced_sommerfeld_coefficient_mJ_per_K2_per_mol_of_atoms": 0.55, "density_g_per_cm3": 13.41, "volume_Å3_per_atom": 17.75, "magnetic_order": "none", "formation_energy_with_spin_orbit_eV_per_atom": -0.747, "band_gap_with_spin_orbit_eV": 0.0, "states_at_fermi_level_with_spin_orbit_per_eV_per_atom": 0.24, "dimensions_of_bonding": 3, "is_polar": false, "nearest_neighbours_Å": {"Hf–C": 2.27, "Hf–Tl": 3.14}, "neighbours": {"Hf": "3 C at 2.27 Å, 9 Hf (3 at 3.09 and 6 at 3.33 Å) and 3 Tl at 3.14 Å", "Tl": "6 Hf at 3.14 Å and 6 Tl at 3.33 Å [anticuboctahedron]", "C": "6 Hf at 2.27 Å [CHf₆ octahedron, angles 86 to 94°]"}, "lowest_mixture_of_other_formulas": [{"formula": "Hf5Tl2C3", "space_group": "R-3m", "share_of_atoms": 0.833, "formation_energy_eV_per_atom": -0.812, "structure_is_by_analogy": true}, {"formula": "Hf2Tl", "space_group": "I4/mmm", "share_of_atoms": 0.125, "formation_energy_eV_per_atom": -0.032, "structure_is_from": "the Materials Project"}, {"formula": "Tl", "share_of_atoms": 0.042}], "energy_above_that_mixture_meV_per_atom": -41}, "measured": ["Measured: density 13.65 g/cm³ (M2AX (211 MAX phase), theoretical density from lattice parameters)."], "structure": {"cell": {"a": 3.334, "c": 14.75}, "sites": [["Hf", "4f", "1/3", "2/3", 0.5818], ["Tl", "2c", "1/3", "2/3", 0.25], ["C", "2a", 0, 0, 0]], "relaxed_in": "r²SCAN", "before_relaxation": {"source": "a calculated one from the Materials Project", "space_group": "P6_3/mmc", "cell": {"a": 3.329, "c": 14.728}, "sites": [["Hf", "4f", "1/3", "2/3", 0.5817], ["Tl", "2c", "1/3", "2/3", 0.25], ["C", "2a", 0, 0, 0]]}}, "notes_on_the_results": {"notes": ["Through its 3 C, Hf shares edges with 3 Hf, and corners with 9 Hf (Hf–C–Hf 94 to 180°). That count leaves out Tl.", "The formation energy is relative to hcp Hf, hcp Tl and graphite.", "The relaxed crystal is itself among the listed phases, one from the Materials Project, and the Materials Project or the COD lists a sample in its space group.", "No lower state came from starting with parallel spins."]}, "run_times": {"relaxation_and_ground_state": ["Our DFT code, r²SCAN single point, 5 runs (8 atoms): from 10 s (363 k-points, light settings) to 16 s (900 k-points) on 4 vCPUs (AMD EPYC), summing to 67 s.", "Our DFT code, r²SCAN relaxation (8 atoms, 363 k-points, 5 steps): 17 s on 4 vCPUs (AMD EPYC).", "Our DFT code, r²SCAN single point with band energies (8 atoms, 432 k-points, bands at 150 k-points): 24 s on 4 vCPUs (AMD EPYC).", "Our DFT code, r²SCAN single point with density of states (8 atoms, 162 k-points, 1,296-point k-mesh for the density of states): 20 s on 4 vCPUs (AMD EPYC).", "Our DFT code, r²SCAN+SOC single point with density of states (8 atoms, 162 k-points, 1,296-point k-mesh for the density of states): 21 s on 16 vCPUs (AMD EPYC).", "Together these used 14 vCPU-minutes."]}}